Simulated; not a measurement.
{"formula": "Y3CBiN", "space_group": "P-3m1", "property": "electric field gradients and quadrupole couplings", "method": {"name": "r²SCAN", "program": "dft", "known_error": "In our tests on 74 crystals, 83 quadrupole couplings of various elements lay typically 10% from the measured ones, and within 25% four times in five, though small ones can be far off."}, "notes": ["The gradients are for atoms at rest. Vzz is the tensor's principal value of largest size. A coupling is the size of eQVzz/h, for the isotope's tabulated quadrupole moment Q (Stone, IAEA, INDC(NDS)-0833, 2021, and for Bi arXiv:2503.19488). A site's number counts its element's sites in the structure's order. The gradients are calculated with harder PAW data than usual, which can change the gradients at elements other than Bi by about a tenth.", "Spin–orbit coupling is left out, which can move the gradients at and beside Bi. In our tests it moved some heavy elements' by next to nothing, and Bi's in Bi₂Se₃ by over half."], "caution": "Some of these results are doubtful; see the notes after them.", "values": {"sites": {"Y1": {"Vzz_1e21_V_per_m2": 1.14, "asymmetry": 0.0}, "Y2": {"Vzz_1e21_V_per_m2": -3.31, "asymmetry": 0.0}, "Y3": {"Vzz_1e21_V_per_m2": 1.52, "asymmetry": 0.0}, "Y4": {"Vzz_1e21_V_per_m2": 7.39, "asymmetry": 0.0}, "C": {"Vzz_1e21_V_per_m2": 0.77, "asymmetry": 0.0}, "Bi": {"Vzz_1e21_V_per_m2": -84.2, "asymmetry": 0.0, "Vzz_axis": "along c", "isotope": "209Bi", "quadrupole_coupling_size_MHz": 860, "highest_NQR_line_MHz": 143}, "N": {"Vzz_1e21_V_per_m2": 0.04}}}, "structure": {"cell": {"a": 3.603, "c": 21.348}, "sites": [["Y", "1a", 0, 0, 0], ["Y", "1b", 0, 0, 0.5], ["Y", "2d", "1/3", "2/3", 0.1247], ["Y", "2d", "1/3", "2/3", 0.3715], ["C", "2d", "1/3", "2/3", 0.5746], ["Bi", "2c", 0, 0, 0.2426], ["N", "2d", "1/3", "2/3", 0.9327]], "relaxed_in": "r²SCAN", "starting_structure": "a calculated one from the Open Quantum Materials Database"}, "ground_state": {"method": "r²SCAN", "program": "dft", "energy_above_hull_meV_per_atom": 124, "magnetic_order": "none"}, "notes_on_the_results": {"notes": ["By Löwdin's projections, Bi's p orbital along the axis of Vzz holds 1.41 electrons, and the two across it 1.05 each on average. These counts move charge from anions to cations, so they compare only between sites with like neighbours, and to about 0.03 electron. In our tests such counts followed large changes of a gradient, but not always those of about 10%.", "At Y1, Y2, Y3, Y4, C and N, a coarser mesh of k-points may change the gradient by up to a quarter, or by 0.04 × 10²¹ V/m² where it is small.", "At N the asymmetry comes out as 0.00, and 14N's coupling and highest NQR line as 0.018 and 0.013 MHz. Only Vzz is given as a value, and it shows only that the gradient is near zero, since in a metal so small a one may be mostly the k-mesh's noise."]}, "run_times": {"this_property": ["r²SCAN single point with electric field gradients (12 atoms, 900 k-points, 800 eV cutoff): 13 s on 16 vCPUs (AMD EPYC).", "r²SCAN single point with electric field gradients (12 atoms, 441 k-points, 800 eV cutoff): 78 s on 4 vCPUs (Intel Xeon).", "r²SCAN single point (12 atoms, 441 k-points): 44 s on 4 vCPUs (Intel Xeon).", "Together these used 12 vCPU-minutes."]}}